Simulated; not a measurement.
{"formula": "YWO4", "space_group": "Cmmm", "property": "surface energy and band edges", "of": {"face": "(1 1 1)", "termination": "O, with O at 0.12 Å and YW at 0.89 Å beneath it as cut"}, "method": {"name": "r²SCAN+U (U = 3 eV on W) on a slab, with HSE06 for the band edges that are marked so", "program": "dft", "known_error": "Magnets with a gap are untested, and on ten faces of other crystals ionisation energies were on average 0.8 eV too low in r²SCAN and 0.4 eV off in HSE06, and up to 1.7 and 1.1 too low. No slab in those tests had a U."}, "notes": ["Those differ slightly, which adds to the error of any difference between the runs, and can by itself fail a check.", "The slab was started in the crystal's magnetic order, and no other was tried at the face.", "The band edges are the crystal's own, and leave out the face's states in the gap.", "The moments are sizes, for each element's outermost atoms, however deep those lie. Each is within a sphere whose radius is about 0.4 of its atom's shortest bond, so a change in that bond at the face changes the value by that alone.", "The cut breaks 7.0 W–O (2.06 Å) and 7.0 Y–O (2.24 Å) bonds per nm², for the two new faces together.", "In the slab's middle, the orbitals that have a U started from the crystal's own filling. Near its faces they went on from a thinner slab's, which had started from that too. The free atoms were slightly shaken. The outer ions' other fillings weren't searched, and one may lie lower.", "The slab is bare and stoichiometric. A learned potential (PET-OMat) chose its cut and starting positions, from which r²SCAN+U relaxed it, with its middle held. A reconstruction may have been missed.", "The values leave out spin–orbit coupling.", "The remaining notes are on the crystal's structure and ground state.", "The gap in r²SCAN+U may be too narrow, but a U on Mo or W can also open a gap in a crystal that is really a metal.", "The magnetic orders were compared without spin–orbit coupling, which is strong on W, and can change which is lowest.", "r²SCAN+U can choose the wrong magnetic order, or give one to a crystal that really has none.", "A U can give moments to a compound with one d electron that really has none, as it does the metal SrVO₃, and VO₂, whose ions really pair."], "caution": "Some of these results are doubtful; see the notes after them.", "structure": {"cell": {"a": 6.79, "b": 6.983, "c": 3.308}, "sites": [["Y", "2a", 0, 0, 0], ["W", "2c", 0.5, 0, 0.5], ["O", "4h", 0.2215, 0, 0.5], ["O", "4i", 0, 0.3241, 0]], "relaxed_in": "r²SCAN+U (U = 3 eV on W)", "starting_structure": "a calculated one from the Alexandria database", "slab": {"atoms": 144, "thickness_A": 16.4, "surface_cell": {"a": 7.55, "b": 15.45, "gamma": 79.2}}}, "values": {"surface_energy_J_per_m2": 0.95, "ionisation_energy_eV": 5.2, "electron_affinity_eV": 3.3, "ionisation_energy_hse06_eV": 4.94, "electron_affinity_hse06_eV": 3.2, "gap_at_face_eV": 1.5, "filled_surface_states_above_valence_top_eV": 0.4, "tensile_surface_stress_averaged_over_directions_N_per_m": 1.5, "outer_atoms_move_out_from_slab_middle_A": {"O": -0.2}, "moment_within_spheres_of_topmost_atoms_μB": {"W": 0.33}, "their_moment_within_spheres_in_the_crystal_μB": {"W": 0.44}}, "ground_state": {"method": "r²SCAN+U", "program": "dft", "energy_above_hull_meV_per_atom": 74, "magnetic_order": "antiferromagnetic"}, "notes_on_the_results": {"notes": ["In HSE06 the crystal and the slab may have their open shells in different states, so its band edges are less sure.", "The remaining notes are on the crystal's structure and ground state.", "Another structure of this formula, one built by analogy in space group P2/c, lies 70 meV per atom below the crystal.", "A U works against bonds between atoms of Mo or W, and favours moments in their place. In this crystal, atoms of Mo or W have moments, and their polyhedra share edges or faces. Not all such neighbours really bond. But if these do, their moments, their couplings and the gap may be false, and a form with shorter bonds may be more stable. An oxide may also seem much more stable than it is: of 36 with such moments, the U lowered the energy above the hull in 28, and by over 100 meV per atom in 11."]}, "run_times": {"this_property": ["The learned potential PET-OMat, first guess at the structure, which DFT may not use (24 atoms): 8 s on 4 vCPUs (AMD EPYC).", "The learned potential PET-OMat, screening and relaxations of candidate slabs, 5 runs: from 10 s (at most 96 atoms) to 12 min (at most 200 atoms, 8 faces) on 16 vCPUs, summing to 22 min.", "r²SCAN+U relaxation in a fixed cell, 9 runs (spin-polarised): from 35 s (24 atoms, 42 k-points, 6 steps) to 9.4 min (144 atoms, 6 k-points, cell with vacuum, 7 steps) on 16 vCPUs (AMD EPYC), summing to 27 min.", "r²SCAN+U relaxation in a fixed cell (216 atoms, 3 k-points, spin-polarised, cell with vacuum, 8 steps): 7.0 min on 32 vCPUs (AMD EPYC).", "r²SCAN+U single point, 3 runs (24 atoms, spin-polarised): from 23 s (42 k-points) to 31 s (54 k-points) on 4 vCPUs (AMD EPYC), summing to 80 s.", "r²SCAN+U single point, 10 runs (spin-polarised): from 14 s (24 atoms, 135 k-points) to 4.7 min (216 atoms, 3 k-points, cell with vacuum) on 16 vCPUs (AMD EPYC), summing to 16 min.", "r²SCAN+U single point with band energies, 3 runs (spin-polarised, cell with vacuum): from 2.3 min (48 atoms, 45 k-points, bands at 38 k-points) to 14 min (216 atoms, 3 k-points, bands at 11 k-points) on 16 vCPUs (AMD EPYC), summing to 26 min.", "r²SCAN+U single point with band energies (24 atoms, 30 k-points, bands at 1 k-point, spin-polarised): 25 s on 4 vCPUs (AMD EPYC).", "HSE06 single point with band energies (24 atoms, 30 k-points, bands at 4 k-points, spin-polarised): 52 s on 16 vCPUs (AMD EPYC).", "PBEsol+U single point, 2 runs (24 atoms, 18 k-points, spin-polarised): 9 to 23 s each on 4 vCPUs (Intel Xeon).", "PBEsol+U search for the lowest filling of the orbitals (24 atoms, 18 k-points, spin-polarised, light settings): 56 s on 4 vCPUs (Intel Xeon Platinum 8488C).", "HSE06 single point with band energies (24 atoms, 30 k-points, bands at 4 k-points, spin-polarised): 3.3 min on 16 vCPUs (AMD EPYC).", "HSE06 single point (24 atoms, 15 k-points, spin-polarised, cell with vacuum): 21 min on 16 vCPUs (AMD EPYC).", "HSE06 single point, 2 runs (2 k-points, spin-polarised, cell with vacuum): 49 min (96 atoms) and 4.2 h (144 atoms) on 32 vCPUs.", "Together these used 197 vCPU-hours.", "These runs were for 3 cuts of its faces together."]}}